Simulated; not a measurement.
{"material": "GaN with As on 4.17% of the anion sites, stress-free", "wanted": "its permittivity, stiffness and piezoelectric constants", "series": ["Wurtzites with 2 As on anion sites, in a cell of 48 formula units, stress-free: the host changes", "GaN with n As on anion sites, in a cell of 48 formula units, stress-free: the number n changes"], "method": "Plane-wave PAW DFT in our DFT code, at 0 K, in a neutral periodic cell of 48 formula units, Ga48N46As2, with a smooth cutoff centred at 570 eV (510 in HSE06). Structures were searched with the learned potential PET-MAD, and relaxed on the forces of r²SCAN+rVV10. Vacancies and guest anions are on the lowest sites that a search of the stress-free phase found. The cell's a and c are relaxed, and it keeps its hexagonal shape. Values in r²SCAN, PBEsol, LDA and HSE06 are each relaxed again in that functional, on its own lattice. Gaps are between the last filled and the first empty level on four k-points that include Γ, after a search for lower electronic states. Optical permittivities and Born charges are by perturbation theory, on k-points that our DFT code refines. The ions' harmonic response, the stiffness and the Berry phases are by finite differences on a shifted 2×2×2 k-mesh, and in HSE06 on those four points.", "definitions": "Permittivities are relative and at fixed strain, stiffnesses are at fixed field, and piezoelectric constants are the proper ones. All are those of one domain, with no part from moving walls, hopping defects or a change of phase. Axis 3 is c, from a cation to the anion that it bonds along c, and the tensors are averaged about it. d33f = e33/C33 and e31f = e31 − e33·C13/C33 are a clamped film's, kt² = e33²/(e33² + ε₀·ε33·C33), and the sound speed is the longitudinal one at open circuit. The effective polar frequency is that at which one vibration with all the Born charges' strength would give the ions' part of the permittivity. The shifts are means along axis 3, for a field or a strain along it, and linearity is tested only there. Coordinations are Hoppe's effective ones.", "known_errors": ["Mean errors of r²SCAN+rVV10 against measurements at room temperature, with marks that were set beforehand: undoped wurtzites' stiffness, 5% on 15 values (mark 10%); undoped wurtzites' piezoelectric constants, 17% on 6 values (mark 20%); undoped wurtzites' static permittivity, 8% on 5 values (mark 15%); d33 in wurtzite alloys other than AlScN, 57% on 4 values (mark 30%), which misses; their gain in d33, 37% on 6 changes with doping (mark 50%); wurtzites' optical permittivity, 12% on 11 values (mark 10%) and 37% on 5 changes with doping (mark 50%), which misses.", "For GaN alone, the sizes were off by these amounts: static permittivity +0 to +1% (2 values); stiffness −2 to +5% (5 values); optical permittivity +1% (1 value).", "Most alloys' measured values are films' or resonators', and laboratories differ by up to about half, so that error may not all be the method's. Strained films, GaN's piezoelectric constants and hosts other than AlN, GaN and ZnO weren't checked against measurements.", "Against denser k-meshes, in three alloys, the semilocal permittivities, stiffnesses and e33 moved by 0.2% at most, and the shears' e by under 2%.", "In 8 polar cells VASP, along our DFT code's patterns of shifts, differed on average by 12.6% in the ions' part of ε33, 1.2% in e33 and 0.3% in C33.", "In 12 nitride alloys, the standard deviation between two or three quasi-random arrangements was 0 to 8% in e33, 1 to 12% in d33f and 0 to 5% in ε33."], "phases": {"wurtzite": {"static_permittivity_33": {"r²SCAN+rVV10": 11.36, "r²SCAN": 11.43, "PBEsol": 12.2, "LDA": 11.67, "HSE06": 11.04}, "static_permittivity_11": {"r²SCAN+rVV10": 10.01, "r²SCAN": 10.07, "PBEsol": 10.67, "LDA": 10.24, "HSE06": 9.69}, "optical_permittivity_33": {"r²SCAN+rVV10": 5.97, "r²SCAN": 5.96, "PBEsol": 6.55, "LDA": 6.32, "HSE06": 5.6}, "optical_permittivity_11": {"r²SCAN+rVV10": 5.7, "r²SCAN": 5.69, "PBEsol": 6.23, "LDA": 6.01, "HSE06": 5.36}, "e33_C_per_m2": {"r²SCAN+rVV10": 0.79, "r²SCAN": 0.73, "PBEsol": 0.76, "LDA": 0.82, "HSE06": 0.76}, "e31_C_per_m2": {"r²SCAN+rVV10": -0.39, "r²SCAN": -0.36, "PBEsol": -0.38, "LDA": -0.41, "HSE06": -0.36}, "e15_C_per_m2": {"r²SCAN+rVV10": -0.28, "r²SCAN": -0.25, "PBEsol": -0.26, "LDA": -0.29, "HSE06": -0.26}, "d33_pm_per_V": {"r²SCAN+rVV10": 2.7, "r²SCAN": 2.5, "PBEsol": 2.8, "LDA": 2.8, "HSE06": 2.6}, "d31_pm_per_V": {"r²SCAN+rVV10": -1.4, "r²SCAN": -1.2, "PBEsol": -1.4, "LDA": -1.4, "HSE06": -1.3}, "d15_pm_per_V": {"r²SCAN+rVV10": -3.0, "r²SCAN": -2.7, "PBEsol": -3.0, "LDA": -3.1, "HSE06": -2.7}, "d33f_pm_per_V": {"r²SCAN+rVV10": 2.06, "r²SCAN": 1.92, "PBEsol": 2.1, "LDA": 2.12, "HSE06": 2.0}, "e31f_C_per_m2": {"r²SCAN+rVV10": -0.58, "r²SCAN": -0.53, "PBEsol": -0.56, "LDA": -0.61, "HSE06": -0.55}, "thickness_coupling_kt2_percent": {"r²SCAN+rVV10": 1.6, "r²SCAN": 1.4, "PBEsol": 1.5, "LDA": 1.7, "HSE06": 1.5}, "C33_GPa": {"r²SCAN+rVV10": 384, "r²SCAN": 379, "PBEsol": 363, "LDA": 389, "HSE06": 383}, "C11_GPa": {"r²SCAN+rVV10": 345, "r²SCAN": 342, "PBEsol": 325, "LDA": 346, "HSE06": 347}, "C12_GPa": {"r²SCAN+rVV10": 130, "r²SCAN": 125, "PBEsol": 122, "LDA": 131, "HSE06": 127}, "C13_GPa": {"r²SCAN+rVV10": 93, "r²SCAN": 90, "PBEsol": 88, "LDA": 95, "HSE06": 92}, "C44_GPa": {"r²SCAN+rVV10": 92, "r²SCAN": 93, "PBEsol": 86, "LDA": 91, "HSE06": 95}, "sound_speed_along_c_km_per_s": {"r²SCAN+rVV10": 7.97, "r²SCAN": 7.94, "PBEsol": 7.76, "LDA": 7.93, "HSE06": 7.98}, "gap_eV": {"r²SCAN+rVV10": 1.79, "r²SCAN": 1.79, "PBEsol": 1.32, "LDA": 1.53, "HSE06": 2.54}, "lattice_constants_A": {"r²SCAN+rVV10": [3.21, 5.227], "r²SCAN": [3.217, 5.238], "PBEsol": [3.215, 5.237], "LDA": [3.185, 5.191], "HSE06": [3.218, 5.231]}, "what_explains_them_in_r²SCAN+rVV10": {"c_over_a": 1.628, "mean_u": 0.3768, "least_and_most_buckling_of_a_column_A": [0.3, 0.7], "volume_per_cation_site_A3": 23.32, "density_g_per_cm3": 6.143, "by_element": {"Ga": {"coordination": 3.9, "bond_A": 1.956, "bader_charge_e": 1.63, "born_charge_11_33_e": [2.64, 2.81], "shift_against_N_pm_per_MV_per_cm": 0.25, "shift_against_N_pm_per_percent_of_strain": 0.84}, "N": {"coordination": 4.0, "bond_A": 1.952, "bader_charge_e": -1.66, "born_charge_11_33_e": [-2.7, -2.83]}, "As": {"coordination": 4.1, "bond_A": 2.298, "bader_charge_e": -1.06, "born_charge_11_33_e": [-1.42, -2.16], "shift_against_N_pm_per_MV_per_cm": 0.19, "shift_against_N_pm_per_percent_of_strain": -0.11}}, "vacancies'_and_guest_anions'_sites": [{"what": "As", "bonded_sites": ["Ga", "Ga", "Ga", "Ga"]}, {"what": "As", "bonded_sites": ["Ga", "Ga", "Ga", "Ga"]}], "effective_polar_frequency_11_33_per_cm": [542, 511], "ions'_part_of_the_permittivity_33": {"linear": 5.39, "between fields of ±1 MV/cm": 5.39}, "with_the_ions_clamped": {"e33_C_per_m2": -0.85, "C33_GPa": 446}, "ions'_part_of_e33_C_per_m2": {"linear": 1.64, "between strains of ±0.5%": 1.64}}}}, "changes": {"from": "GaN, stress-free", "the wurtzite phase's static permittivity along c": {"r²SCAN+rVV10": 0.82, "r²SCAN": 0.8, "PBEsol": 1.01, "LDA": 0.97, "HSE06": 0.76, "methods_agree_on_the_sign": "yes"}, "the wurtzite phase's e33, in C/m²": {"r²SCAN+rVV10": 0.0, "r²SCAN": 0.0, "PBEsol": 0.01, "LDA": 0.01, "HSE06": -0.01, "methods_agree_on_the_sign": "too close to tell"}, "the wurtzite phase's d33 with its plane clamped, in pm/V": {"r²SCAN+rVV10": 0.1, "r²SCAN": 0.1, "PBEsol": 0.14, "LDA": 0.14, "HSE06": 0.08, "methods_agree_on_the_sign": "yes"}, "the wurtzite phase's thickness coupling kt², in %": {"r²SCAN+rVV10": 0.0, "r²SCAN": 0.0, "PBEsol": 0.0, "LDA": 0.0, "HSE06": -0.1, "methods_agree_on_the_sign": "too close to tell"}, "the wurtzite phase's C33, in GPa": {"r²SCAN+rVV10": -20, "r²SCAN": -20, "PBEsol": -19, "LDA": -20, "HSE06": -18, "methods_agree_on_the_sign": "yes"}}, "r²SCAN+rVV10_structure_of_the_wurtzite_phase": {"cell_A": [[9.63, 0.0, 0.0], [0.0, 11.12, 0.0], [0.0, 0.0, 10.453]], "fractional_positions": {"Ga": "0.0015 0.0000 0.0017; 0.1667 0.2486 0.0017; 0.9993 0.1667 0.2515; 0.1667 0.4128 0.2515; 0.0015 0.0000 0.5017; 0.1667 0.2486 0.5017; 0.9993 0.1667 0.7515; 0.1667 0.4128 0.7515; 0.0020 0.4995 0.0015; 0.1667 0.7501 0.0014; 0.0050 0.6621 0.2518; 0.1667 0.9165 0.2521; 0.0020 0.4995 0.5015; 0.1667 0.7501 0.5014; 0.0050 0.6621 0.7518; 0.1667 0.9165 0.7521; 0.3318 0.0000 0.0017; 0.4982 0.2533 0.0016; 0.3340 0.1667 0.2515; 0.4967 0.4232 0.2516; 0.3318 0.0000 0.5017; 0.4982 0.2534 0.5016; 0.3340 0.1667 0.7515; 0.4967 0.4232 0.7516; 0.3313 0.4995 0.0015; 0.4982 0.7470 0.0015; 0.3283 0.6621 0.2518; 0.4745 0.9021 0.2527; 0.3313 0.4995 0.5015; 0.4982 0.7470 0.5015; 0.3283 0.6621 0.7518; 0.4745 0.9021 0.7527; 0.6667 0.0003 0.9596; 0.8351 0.2533 0.0016; 0.6667 0.1959 0.2528; 0.8366 0.4232 0.2516; 0.6667 0.0003 0.4596; 0.8351 0.2533 0.5016; 0.6667 0.1959 0.7528; 0.8366 0.4232 0.7516; 0.6667 0.5010 0.0014; 0.8352 0.7470 0.0015; 0.6667 0.6669 0.2515; 0.8588 0.9021 0.2527; 0.6667 0.5010 0.5014; 0.8352 0.7470 0.5015; 0.6667 0.6669 0.7515; 0.8588 0.9021 0.7527", "N": "0.0074 0.0010 0.1882; 0.1667 0.2479 0.1896; 0.9991 0.1664 0.4397; 0.1667 0.4144 0.4394; 0.0074 0.0010 0.6882; 0.1667 0.2479 0.6896; 0.9991 0.1664 0.9397; 0.1667 0.4144 0.9394; 0.0045 0.4990 0.1890; 0.1667 0.7505 0.1896; 0.0022 0.6650 0.4393; 0.1667 0.9161 0.4393; 0.0045 0.4990 0.6890; 0.1667 0.7505 0.6896; 0.0022 0.6650 0.9393; 0.1667 0.9162 0.9393; 0.3259 0.0010 0.1882; 0.4934 0.2597 0.1885; 0.3342 0.1664 0.4397; 0.4991 0.4198 0.4394; 0.3259 0.0010 0.6882; 0.4934 0.2597 0.6885; 0.3342 0.1664 0.9397; 0.4991 0.4197 0.9394; 0.3288 0.4990 0.1890; 0.4944 0.7400 0.1885; 0.3311 0.6650 0.4393; 0.4908 0.9111 0.4362; 0.3288 0.4990 0.6889; 0.4944 0.7400 0.6885; 0.3311 0.6650 0.9393; 0.4908 0.9111 0.9362; 0.8399 0.2597 0.1885; 0.6667 0.1775 0.4364; 0.8342 0.4197 0.4394; 0.8399 0.2597 0.6885; 0.6667 0.1775 0.9364; 0.8342 0.4197 0.9394; 0.6667 0.5010 0.1897; 0.8389 0.7400 0.1885; 0.6667 0.6675 0.4395; 0.8425 0.9111 0.4362; 0.6667 0.5010 0.6897; 0.8389 0.7400 0.6885; 0.6667 0.6675 0.9395; 0.8425 0.9111 0.9362", "As": "0.6667 0.0013 0.1812; 0.6667 0.0013 0.6812"}}, "run_times": ["one phase's search with PET-MAD, and its r²SCAN+rVV10 relaxations in our DFT code, 2 runs (96 atoms): 627 to 822 s each on 8 vCPUs (Intel Xeon).", "r²SCAN+rVV10 relaxations and responses to fields and strains, for 1 phase, in our DFT code (96 atoms): 6,392 s on 16 vCPUs (Intel Xeon 6975P-C).", "the phases relaxed again in r²SCAN, in our DFT code, with steps from PET-MAD (96 atoms): 60 s on 8 vCPUs (Intel Xeon).", "r²SCAN relaxations and responses to fields and strains, for 1 phase, in our DFT code (96 atoms): 91 s on one H100.", "the phases relaxed again in PBEsol, in our DFT code, with steps from PET-MAD (96 atoms): 74 s on 8 vCPUs (Intel Xeon).", "PBEsol relaxations and responses to fields and strains, for 1 phase, in our DFT code (96 atoms): 8,338 s on 16 vCPUs (Intel Xeon).", "the phases relaxed again in LDA, in our DFT code, with steps from PET-MAD (96 atoms): 62 s on 8 vCPUs (AMD EPYC).", "LDA relaxations and responses to fields and strains, for 1 phase, in our DFT code (96 atoms): 3,828 s on 16 vCPUs (Intel Xeon 6975P-C).", "HSE06 relaxations and responses to fields and strains, for 1 phase, in our DFT code (96 atoms): 254 s on one H100."]}